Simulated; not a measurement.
{"formula": "TeO3", "space_group": "Pnna", "property": "Bader charges", "method": {"name": "r²SCAN, with Bader's analysis of the density", "program": "our DFT code", "known_error": "In our tests on over 100 crystals, our DFT code's and VASP's mean charges of an element differed by 0.01 e in the median, and by about 0.3 e at most, in perchlorates, where our DFT code's match a calculation with all the electrons."}, "notes": ["Sites are numbered by element in the order of the structure's list, and are given only where an element's atoms differ by 0.05 e or more.", "A Bader charge is not an oxidation state: in a salt it's usually smaller, and in an alloy it also counts how the atoms share the space.", "Our own script averages the atoms' charges, and gives any maximum of the density on a bond between two like atoms of a non-metal or metalloid to those atoms.", "The values leave out spin–orbit coupling.", "The remaining notes are on the crystal's structure and ground state.", "The gap in r²SCAN is typically 20 to 30% too narrow, by our tests."], "values": {"mean_charges_e": {"Te": 3.44, "O": -1.15}, "charges_of_unlike_sites_e": {"O1": -1.19, "O2": -1.13}, "mean_basin_volumes_Å3": {"Te": 8.7, "O": 14.4}}, "structure": {"cell": {"a": 5.141, "b": 4.819, "c": 8.363}, "sites": [["Te", "4c", 0.25, 0, 0.0925], ["O", "4d", 0.1136, 0.25, 0.25], ["O", "8e", 0.065, 0.2133, 0.9266]], "relaxed_in": "r²SCAN", "starting_structure": "a calculated one from the Alexandria database"}, "ground_state": {"method": "r²SCAN", "program": "our DFT code", "energy_above_hull_meV_per_atom": 42, "magnetic_order": "none"}, "notes_on_the_results": {"notes": ["The remaining notes are on the crystal's structure and ground state.", "The crystal lies 42 meV per atom above another structure of this formula, a measured one (COD 7035629) in space group R-3c."]}, "run_times": {"this_property": ["Our DFT code, r²SCAN single point with Bader charges (16 atoms, 192 k-points): 20 s on 4 vCPUs (AMD EPYC)."]}}